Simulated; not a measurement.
{"formula": "TlBS2", "space_group": "R-3m", "property": "Seebeck coefficient against doping and temperature", "of": {"carriers": "electrons"}, "method": {"name": "Boltzmann equation at a constant relaxation time, on HSE06's bands with spin–orbit coupling, as our own script fitted them to its levels and r²SCAN's", "program": "The DFT code and BoltzTraP2 26.3.1", "known_error": "In our only tests with gaps over 1 eV in r²SCAN, on three oxides and TiCoSb, whose gaps reach 2.2 eV, it fell short of all 14 measured coefficients, typically by a third."}, "notes": ["BoltzTraP2 interpolated the bands from 135 k-points that symmetry leaves distinct, and misses further points near the edges by about 2 meV.", "Each mass is that of one parabolic band with as many electrons and the same conductivity or Seebeck coefficient.", "The values without an axis are for grains of all orientations side by side.", "While one sign of carrier conducts, the coefficient depends on how the relaxation time changes with energy, and not on its length. The second set of values has scattering in proportion to the density of states, which in doped crystals missed measurements by more, nearly always falling short, and sometimes had the wrong sign.", "The highest power factor is sought among the dopings of 10¹⁷ to 10²¹ per cm³ that give the coefficient the carriers' own sign, and leave the Fermi level within 0.5 eV of the gap.", "Doping only moves the Fermi level in the static crystal's bands, which is crude at 10²¹ per cm³. Phonon drag and polarons are left out, and whether the crystal can be so doped or so heated isn't calculated.", "The remaining notes are on the crystal's structure and ground state.", "The gap in r²SCAN is typically 20 to 30% too narrow, by our tests."], "structure": {"cell": {"a": 10.01, "c": 17.75}, "sites": [["Tl", "18h", 0.1338, 0.8662, 0.0919], ["B", "18h", 0.1022, 0.8978, 0.2959], ["S", "18h", 0.1062, 0.8938, 0.7375], ["S", "18h", 0.1256, 0.8744, 0.4056]], "relaxed_in": "r²SCAN", "starting_structure": "a measured one from the Crystallography Open Database"}, "values": {"net_doping_per_cm3": [1e+18, 1e+19, 1e+20, 1e+21], "seebeck_coefficient_microvolt_per_K": {"300 K": [-583, -385, -190, -23], "600 K": [-641, -443, -244, -44], "900 K": [-669, -471, -272, -69]}, "seebeck_coefficient_with_scattering_by_density_of_states_microvolt_per_K": {"300 K": [-555, -356, -160, 12], "600 K": [-609, -411, -212, -15], "900 K": [-644, -445, -247, -56]}, "seebeck_coefficient_by_axis_microvolt_per_K": {"a": {"300 K": [-610, -412, -213, -26], "600 K": [-657, -458, -257, -48], "900 K": [-677, -478, -278, -69]}, "c": {"300 K": [-551, -353, -157, -15], "600 K": [-613, -415, -218, -34], "900 K": [-652, -454, -256, -69]}}, "conductivity_over_relaxation_time_1e18_per_ohm_m_s": {"300 K": [0.022, 0.22, 2.3, 18], "600 K": [0.021, 0.21, 2.1, 14], "900 K": [0.017, 0.17, 1.6, 11]}, "conductivity_over_relaxation_time_by_axis_1e18_per_ohm_m_s": {"a": {"300 K": [0.018, 0.18, 2.1, 20], "600 K": [0.02, 0.2, 2.1, 16], "900 K": [0.017, 0.17, 1.7, 12]}, "c": {"300 K": [0.03, 0.3, 2.8, 14], "600 K": [0.022, 0.22, 2.1, 11], "900 K": [0.016, 0.16, 1.5, 8.8]}}, "fermi_level_above_the_conduction_band_bottom_eV": {"300 K": [-0.12, -0.06, 0.02, 0.18], "600 K": [-0.28, -0.16, -0.03, 0.16], "900 K": [-0.47, -0.29, -0.1, 0.13]}, "conductivity_mass_in_electron_masses": {"300 K": [1.3, 1.3, 1.2, 1.6], "600 K": [1.3, 1.3, 1.4, 2.0], "900 K": [1.7, 1.7, 1.7, 2.6]}, "seebeck_mass_in_electron_masses": {"300 K": [2.0, 2.0, 1.9, 0.77], "600 K": [1.6, 1.6, 1.5, 0.74], "900 K": [1.3, 1.3, 1.3, 0.79]}, "highest_power_factor_over_relaxation_time_1e10_W_per_m_K2_s": {"300 K": 8.8, "600 K": 14, "900 K": 14}, "doping_at_that_power_factor_per_cm3": {"300 K": 2e+20, "600 K": 2e+20, "900 K": 2e+20}, "seebeck_coefficient_at_that_power_factor_microvolt_per_K": {"300 K": -153, "600 K": -184, "900 K": -195}, "gap_of_these_bands_eV": 2.39}, "ground_state": {"method": "r²SCAN", "program": "dft", "energy_above_hull_meV_per_atom": 0, "magnetic_order": "none"}, "notes_on_the_results": {"notes": ["The bands are r²SCAN's, corrected by a fit to HSE06's own levels at 33 k-points. Near the edges the fit misses a point that is left out of it by about 6 meV, on average.", "The bands have a gap of 2.39 eV, against a gap of 1.99 eV in r²SCAN with spin–orbit coupling.", "Within 0.3 eV of their bottom, the conduction bands have minima at Γ (one valley)."]}, "run_times": {"this_property": ["r²SCAN+SOC single point with band energies, 7 runs (24 atoms, 3×3×3 k-mesh): from 8 s (bands at 6 k-points) to 74 s (bands at 50 k-points) on 16 vCPUs, summing to 3.0 min.", "Gaussian-process model of a hybrid's correction to the bands, 3 runs: 1 to 2 s each on 4 vCPUs (AMD EPYC), summing to 5 s.", "HSE06+SOC single point with band energies, 3 runs (24 atoms, 9 k-points, light settings): from 3.6 min (bands at 9 k-points) to 4.4 min (bands at 12 k-points) on 32 vCPUs (Intel Xeon), summing to 12 min.", "BoltzTraP2, band interpolation and Boltzmann transport (24 atoms, 15 bands, 135 irreducible k-points): 4 s on 4 vCPUs (AMD EPYC).", "BoltzTraP2, band interpolation and search for valleys (24 atoms, 15 bands, 135 irreducible k-points): 2 s on 4 vCPUs (AMD EPYC).", "Together these used 7.0 vCPU-hours."]}}